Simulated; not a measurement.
{"formula": "Ce3CdAlS7", "space_group": "P6_3", "property": "lattice thermal conductivity", "of": {"temperature_K": 600}, "method": {"name": "the phonons' Boltzmann equation with three-phonon, four-phonon and isotope scattering but none by spins, and wave-like tunnelling between branches, on forces from r²SCAN", "program": "The DFT code, phono3py 4.13 and FourPhonon 1.3, with our own scripts for the force constants", "known_error": "In our test of r²SCAN near 300 K on 7 crystals with such strongly damped phonons, it was typically a factor of 1.4 from the measured value, and mostly too low. None of those was a metal or a magnet, or held hydrogen."}, "notes": ["The crystal is taken as perfectly ordered, and any mixing of its elements on one kind of site, as in a solid solution, would usually lower the conductivity, and greatly if their masses differ widely.", "The conductivity is a mean over directions, for the perfect lattice as it is at 0 K, whether or not that survives to this temperature.", "The force constants were fitted to the forces in 58 randomly displaced supercells, with Born charges found by perturbation theory with PBEsol+U, on the crystal as relaxed in that, with a U of 4 eV on Ce.", "The forces are those of the ferromagnetic state that was calculated, at 0 K. Heat that the spins carry is left out, and so is their scattering of phonons. That scattering would lower the lattice's part, above all where the spins are disordered. In our test at 300 K, MnF₂, MnO and MnTe, and NiO and Fe₂O₃ with a U, came out at 0.7 to 1.4 times their measured conductivities, but Cr₂O₃ at 3.4 times.", "The strongest bonds set the cubic forces' share, which says little of a loosely held atom.", "The carriers' medians are weighted by the heat that each mode carries, and that of the free path needn't be the product of the other two. These medians follow whichever modes still carry the heat, so more scattering can raise them.", "Branches are counted from the lowest at each wavevector.", "The phonons' mesh has 225 wavevectors, and a listed mode's share of the heat is that of all its equivalent wavevectors together. The modes nearest Γ also stand for the longer waves that the mesh misses, so their shares, and those of the lowest frequencies, depend on the mesh.", "Tunnelling between branches is in the conductivity, and is left out of the shares of the heat and of the medians.", "An element's sites are numbered in the order in which the structure lists them.", "The heat capacity and the diffusivity too are the vibrations' alone.", "Wavevectors q are in the reciprocal axes of the conventional cell.", "The remaining notes are on the crystal's structure and ground state.", "r²SCAN leaves the 4f electron of trivalent Ce at the Fermi level, which can make an insulator a metal. A partly filled 4f shell has several states in r²SCAN, and a calculation can end in one that is up to 0.1 eV per atom above the lowest.", "r²SCAN can choose the wrong magnetic order, or give one to a crystal that really has none."], "caution": "Some of these results are doubtful; see the notes after them.", "values": {"conductivity_W_per_m_K": 0.79, "conductivity_by_axis_W_per_m_K": {"a": 0.73, "b": 0.73, "c": 0.92}, "isotopically_pure_conductivity_W_per_m_K": 0.8, "conductivity_in_100_nm_grains_W_per_m_K": 0.7, "conductivity_by_axis_within_one_100_nm_grain_W_per_m_K": {"a": 0.64, "b": 0.64, "c": 0.82}, "frequency_below_which_heat_is_carried_in_100_nm_grains_cm-1": {"50%": 34, "90%": 99}, "percent_of_heat_by_the_lowest_three_branches_in_100_nm_grains": 78, "lattice_thermal_diffusivity_mm2_per_s": 0.45, "isochoric_heat_capacity_MJ_per_m3_K": 1.76, "heat_carriers": {"median_free_path_nm": 16, "median_speed_km_per_s": 2.3, "median_lifetime_ps": 5.9, "percent_of_heat_capacity_that_carries_half_the_heat": 0.38}, "frequency_below_which_heat_is_carried_cm-1": {"50%": 33, "90%": 86}, "percent_of_heat_by_frequency_cm-1": {"0 to 20": 18, "20 to 40": 49, "40 to 60": 18, "60 to 80": 4, "80 to 100": 3, "100 to 120": 1, "120 to 140": 1, "140 to 160": 1, "over 160": 5}, "percent_of_heat_by_branch": {"1": 32, "2": 25, "3": 26, "4": 2, "5": 1, "6": 1, "7 to 72": 14}, "modes_that_carry_the_most_heat": [{"branch": 3, "at": "q = (1/5, 0, 0)", "equivalent_wavevectors": 6, "frequency_cm-1": 34, "speed_km_per_s": 4.0, "lifetime_ps": 7.8, "percent_of_heat": 9.8}, {"branch": 3, "at": "q = (1/5, 0, 1/9)", "equivalent_wavevectors": 12, "frequency_cm-1": 43, "speed_km_per_s": 3.7, "lifetime_ps": 4.5, "percent_of_heat": 8.0}, {"branch": 1, "at": "q = (1/5, 0, 1/9)", "equivalent_wavevectors": 12, "frequency_cm-1": 20, "speed_km_per_s": 2.1, "lifetime_ps": 13, "percent_of_heat": 7.1}, {"branch": 1, "at": "q = (1/5, 0, 0)", "equivalent_wavevectors": 6, "frequency_cm-1": 20, "speed_km_per_s": 2.4, "lifetime_ps": 14, "percent_of_heat": 6.8}, {"branch": 2, "at": "q = (1/5, 0, 1/9)", "equivalent_wavevectors": 12, "frequency_cm-1": 25, "speed_km_per_s": 2.4, "lifetime_ps": 9.0, "percent_of_heat": 6.5}, {"branch": 3, "at": "q = (0, 0, 1/9)", "equivalent_wavevectors": 2, "frequency_cm-1": 24, "speed_km_per_s": 3.9, "lifetime_ps": 18, "percent_of_heat": 5.8}, {"branch": 2, "at": "q = (1/5, 0, 0)", "equivalent_wavevectors": 6, "frequency_cm-1": 21, "speed_km_per_s": 2.7, "lifetime_ps": 10.0, "percent_of_heat": 5.6}, {"branch": 1, "at": "q = (1/5, 0, 2/9)", "equivalent_wavevectors": 12, "frequency_cm-1": 30, "speed_km_per_s": 2.3, "lifetime_ps": 7.1, "percent_of_heat": 3.6}], "heat_capacity_weighted_anharmonic_linewidth_percent_of_frequency": 7.0, "cubic_forces_at_classical_thermal_displacements_percent_of_harmonic": 26, "four_phonon_percent_of_heat_carrying_phonons_scattering": 11, "tunnelling_percent_of_conductivity": 38}, "structure": {"cell": {"a": 10.148, "c": 6.204}, "sites": [["Ce", "6c", 0.142, 0.3783, 0], ["Cd", "2a", 0, 0, 0.2911], ["Al", "2b", "1/3", "2/3", 0.421], ["S", "2b", "1/3", "2/3", 0.782], ["S", "6c", 0.0985, 0.2502, 0.556], ["S", "6c", 0.1018, 0.5809, 0.2712]], "relaxed_in": "r²SCAN", "starting_structure": "a calculated one from the Materials Project"}, "ground_state": {"method": "r²SCAN", "program": "dft", "energy_above_hull_meV_per_atom": 20, "magnetic_order": "ferromagnetic", "kind_of_order_is_decided_in_this_method": false}, "notes_on_the_results": {"notes": ["The conductivity would be 8% higher without four-phonon scattering, and unchanged in the relaxation-time approximation.", "Our own correction for the longest sound waves, which phono3py's mesh samples poorly, gives 13% of the conductivity.", "The grains' walls are taken to scatter every phonon. The conductivity in grains includes 0.30 W/(m K) of tunnelling, which was calculated again with the walls' scattering added to the modes' widths. The values by axis within one grain include tunnelling.", "Tunnelling isn't calculated again for the mean values without four-phonon scattering and with one isotope of each element, but is held at 0.30 W/(m K).", "By the fitted force constants, the lowest optical mode at Γ is 49 cm⁻¹, moving the atoms mostly perpendicular to c, with 86% of its kinetic energy on Ce and 12% on S; and the lowest mode of the waves that double the cell, at M, is 41 cm⁻¹, moving the atoms mostly perpendicular to c, with 60% of its kinetic energy on Ce, 19% on Cd and 19% on S (11% on S2). A mode can be low because its atoms are heavy, so these shares needn't show which atom is held most loosely.", "At 600 K its phonons are strongly damped. Heat then also shifts their frequencies, which is left out, and can change the value by a third or more.", "The fitted force constants give no imaginary phonon.", "Its stability wasn't tested further by a spectrum from frozen waves.", "The remaining notes are on the crystal's structure and ground state.", "The magnetic order is undecided, since the runs disagree on how the lowest states rank.", "Beside the open 4f shell of trivalent Ce, the gap in r²SCAN usually opens at the 4f levels, and one of this size was typically a third of HSE06's in our tests."]}, "run_times": {"this_property": ["Drawing of randomly displaced supercells: 2 s on 4 vCPUs (AMD EPYC).", "r²SCAN single point, 62 runs (spin-polarised): from 92 s (72 atoms, 4 k-points) to 22 min (120 atoms, 12 k-points) on 16 vCPUs (AMD EPYC), summing to 6.0 h.", "PBEsol+U single point, with its SCF unconverged (24 atoms, 36 k-points, spin-polarised): 23 min on 4 vCPUs (AMD EPYC).", "PBEsol+U single point, 2 runs (24 atoms, spin-polarised): 2.3 min (96 k-points) and 13 min (36 k-points) on 16 vCPUs (AMD EPYC).", "PBEsol+U single point, 3 runs (24 atoms, spin-polarised): from 35 s (12 k-points, light settings) to 2.2 min (36 k-points) on 4 vCPUs (AMD EPYC), summing to 3.6 min.", "PBEsol+U search for the lowest filling of the orbitals, 2 runs (24 atoms, 12 k-points, spin-polarised, light settings): 75 s to 12 min each on 4 vCPUs (AMD EPYC).", "PBEsol+U relaxation (24 atoms, 36 k-points, spin-polarised, 7 steps): 6.2 min on 16 vCPUs (AMD EPYC).", "PBEsol+U single point with band energies, 3 runs (24 atoms, 96 k-points, spin-polarised): from 63 s (bands at 14 k-points) to 1.8 min (bands at 38 k-points) on 16 vCPUs (AMD EPYC), summing to 4.4 min.", "PBEsol+U DFPT permittivity and Born charges with their ground state (24 atoms, 45 k-points, 288-point k-mesh for the field's response in a reduced basis, spin-polarised): 7.3 min on 32 vCPUs (AMD EPYC).", "phono3py and FourPhonon, phonon Boltzmann transport with three-phonon scattering and randomly sampled four-phonon processes, after a fit of force constants to given forces (24 atoms, 225 three-phonon q-points): 3.0 min on 16 vCPUs (AMD EPYC).", "Together these used 110 vCPU-hours."]}}